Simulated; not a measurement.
{"formula": "Sr15Pd5O24", "space_group": "C2", "property": "electric field gradients and quadrupole couplings", "method": {"name": "r²SCAN", "program": "dft", "known_error": "In our tests on 74 crystals, none a known magnet or with a U, 83 quadrupole couplings lay typically 10% from the measured ones, but small ones can be far off, and in four salts with nearly degenerate d orbitals Fe's Mössbauer splittings were mostly 1.6 to 3 times too large."}, "notes": ["The gradients are for atoms at rest. Vzz is the tensor's principal value of largest size. A coupling is the size of eQVzz/h, for the isotope's tabulated quadrupole moment Q (Stone, IAEA, INDC(NDS)-0833, 2021). A site's number counts its element's sites in the structure's order.", "The gradients are those of the magnetic state, whose order, uneven filling of the orbitals or slight distortion can give a site a gradient or an asymmetry that the structure's symmetry forbids. Where it makes a site's atoms differ, the largest is given. An NQR line leaves out the hyperfine field of that order, which would split it.", "The remaining notes are on the crystal's structure and ground state.", "r²SCAN can choose the wrong magnetic order, or give one to a crystal that really has none."], "caution": "Some of these results are doubtful; see the notes after them.", "structure": {"cell": {"a": 9.665, "b": 9.69, "c": 13.671, "beta": 90.2}, "sites": [["Sr", "2a", 0, 0, 0], ["Sr", "2a", 0, 0.3679, 0], ["Sr", "2b", 0, 0.0091, 0.5], ["Sr", "4c", 0.0031, 0.8697, 0.2493], ["Sr", "4c", 0.0039, 0.2392, 0.256], ["Sr", "4c", 0.1818, 0.5493, 0.3202], ["Sr", "4c", 0.1831, 0.6847, 0.5639], ["Sr", "4c", 0.1833, 0.5541, 0.8151], ["Sr", "4c", 0.186, 0.684, 0.0666], ["Pd", "2b", 0, 0.3703, 0.5], ["Pd", "4c", 0.2479, 0.3693, 0.6233], ["Pd", "4c", 0.2493, 0.8688, 0.8741], ["O", "4c", 0.0673, 0.4712, 0.6441], ["O", "4c", 0.0708, 0.4743, 0.157], ["O", "4c", 0.071, 0.7629, 0.9046], ["O", "4c", 0.0725, 0.7652, 0.4038], ["O", "4c", 0.1313, 0.2038, 0.5842], ["O", "4c", 0.1372, 0.1968, 0.0898], ["O", "4c", 0.1363, 0.0405, 0.8376], ["O", "4c", 0.1399, 0.0401, 0.3394], ["O", "4c", 0.2353, 0.4316, 0.4822], ["O", "4c", 0.2388, 0.8024, 0.7323], ["O", "4c", 0.242, 0.4352, 0.9829], ["O", "4c", 0.2469, 0.8045, 0.2341]], "relaxed_in": "r²SCAN", "starting_structure": "a calculated one from the Alexandria database"}, "values": {"sites": {"Sr1": {"Vzz_1e21_V_per_m2": -7.99, "asymmetry": 0.12, "isotope": "87Sr", "quadrupole_coupling_size_MHz": 58.9, "highest_NQR_line_MHz": 9.81}, "Sr2": {"Vzz_1e21_V_per_m2": -16.7, "asymmetry": 0.04, "isotope": "87Sr", "quadrupole_coupling_size_MHz": 123, "highest_NQR_line_MHz": 20.5}, "Sr3": {"Vzz_1e21_V_per_m2": -5.62, "asymmetry": 0.78, "isotope": "87Sr", "quadrupole_coupling_size_MHz": 41.5, "highest_NQR_line_MHz": 6.55}, "Sr4": {"Vzz_1e21_V_per_m2": -17.4, "asymmetry": 0.01, "isotope": "87Sr", "quadrupole_coupling_size_MHz": 128, "highest_NQR_line_MHz": 21.4}, "Sr5": {"Vzz_1e21_V_per_m2": -7.91, "asymmetry": 0.19, "isotope": "87Sr", "quadrupole_coupling_size_MHz": 58.3, "highest_NQR_line_MHz": 9.69}, "Sr6": {"Vzz_1e21_V_per_m2": -6.0, "asymmetry": 0.51, "isotope": "87Sr", "quadrupole_coupling_size_MHz": 44.3, "highest_NQR_line_MHz": 7.22}, "Sr7": {"Vzz_1e21_V_per_m2": -7.51, "asymmetry": 0.33, "isotope": "87Sr", "quadrupole_coupling_size_MHz": 55.4, "highest_NQR_line_MHz": 9.15}, "Sr8": {"Vzz_1e21_V_per_m2": -7.1, "asymmetry": 0.43, "isotope": "87Sr", "quadrupole_coupling_size_MHz": 52.4, "highest_NQR_line_MHz": 8.6}, "Sr9": {"Vzz_1e21_V_per_m2": -8.29, "asymmetry": 0.13, "isotope": "87Sr", "quadrupole_coupling_size_MHz": 61.1, "highest_NQR_line_MHz": 10.2}, "Pd1": {"Vzz_1e21_V_per_m2": null}, "Pd2": {"Vzz_1e21_V_per_m2": null}, "Pd3": {"Vzz_1e21_V_per_m2": null}, "O1": {"Vzz_1e21_V_per_m2": -9.4, "asymmetry": 0.96, "Vzz_axis": "at 89° to its shortest bond (to Pd)", "isotope": "17O", "quadrupole_coupling_size_MHz": 5.82, "highest_NQR_line_MHz": 1.55}, "O2": {"Vzz_1e21_V_per_m2": 12.4, "asymmetry": 0.12, "Vzz_axis": "towards a neighbouring Pd", "isotope": "17O", "quadrupole_coupling_size_MHz": 7.69, "highest_NQR_line_MHz": 2.3}, "O3": {"Vzz_1e21_V_per_m2": 13.1, "asymmetry": 0.16, "Vzz_axis": "towards a neighbouring Pd", "isotope": "17O", "quadrupole_coupling_size_MHz": 8.08, "highest_NQR_line_MHz": 2.41}, "O4": {"Vzz_1e21_V_per_m2": 13.0, "asymmetry": 0.17, "Vzz_axis": "towards a neighbouring Pd", "isotope": "17O", "quadrupole_coupling_size_MHz": 8.02, "highest_NQR_line_MHz": 2.39}, "O5": {"Vzz_1e21_V_per_m2": 9.51, "asymmetry": 0.89, "Vzz_axis": "towards a neighbouring Pd", "isotope": "17O", "quadrupole_coupling_size_MHz": 5.89, "highest_NQR_line_MHz": 1.59}, "O6": {"Vzz_1e21_V_per_m2": 12.7, "asymmetry": 0.16, "Vzz_axis": "towards a neighbouring Pd", "isotope": "17O", "quadrupole_coupling_size_MHz": 7.86, "highest_NQR_line_MHz": 2.35}, "O7": {"Vzz_1e21_V_per_m2": 13.2, "asymmetry": 0.17, "Vzz_axis": "towards a neighbouring Pd", "isotope": "17O", "quadrupole_coupling_size_MHz": 8.14, "highest_NQR_line_MHz": 2.43}, "O8": {"Vzz_1e21_V_per_m2": 12.8, "asymmetry": 0.15, "Vzz_axis": "towards a neighbouring Pd", "isotope": "17O", "quadrupole_coupling_size_MHz": 7.92, "highest_NQR_line_MHz": 2.37}, "O9": {"Vzz_1e21_V_per_m2": 9.57, "asymmetry": 0.93, "Vzz_axis": "towards a neighbouring Pd", "isotope": "17O", "quadrupole_coupling_size_MHz": 5.92, "highest_NQR_line_MHz": 1.59}, "O10": {"Vzz_1e21_V_per_m2": 13.0, "asymmetry": 0.16, "Vzz_axis": "towards a neighbouring Pd", "isotope": "17O", "quadrupole_coupling_size_MHz": 8.06, "highest_NQR_line_MHz": 2.4}, "O11": {"Vzz_1e21_V_per_m2": 12.7, "asymmetry": 0.17, "Vzz_axis": "towards a neighbouring Pd", "isotope": "17O", "quadrupole_coupling_size_MHz": 7.83, "highest_NQR_line_MHz": 2.34}, "O12": {"Vzz_1e21_V_per_m2": 12.9, "asymmetry": 0.16, "Vzz_axis": "towards a neighbouring Pd", "isotope": "17O", "quadrupole_coupling_size_MHz": 7.99, "highest_NQR_line_MHz": 2.38}}}, "ground_state": {"method": "r²SCAN", "program": "dft", "energy_above_hull_meV_per_atom": 21, "magnetic_order": "antiferromagnetic"}, "notes_on_the_results": {"notes": ["In 10²¹ V/m², Vzz comes out as +10.5 (asymmetry 0.11) at Pd1, +0.71 (asymmetry 0.28) at Pd2 and +1.09 (asymmetry 0.64) at Pd3. That isn't given as a value, since it's what is left of large parts that cancel, on which our codes have disagreed.", "By Löwdin's projections, O10's p orbital along the axis of Vzz holds 1.44 electrons, and the two across it 1.75 each on average; O3's p orbital along the axis of Vzz holds 1.43 electrons, and the two across it 1.75 each on average; O7's p orbital along the axis of Vzz holds 1.43 electrons, and the two across it 1.75 each on average. These counts move charge from anions to cations, so they compare only between sites with like neighbours, and to about 0.03 electron. In our tests such counts followed large changes of a gradient, but not always those of about 10%.", "Where the asymmetry is near 1, Vzz's sign and axis say little.", "The remaining notes are on the crystal's structure and ground state.", "Another structure of this formula, one from the Materials Project in space group C2 too but with its atoms arranged differently, lies 18 meV per atom below the crystal.", "Without a U, the gap in r²SCAN of a compound with moments on an open d shell can be several times too narrow."]}, "run_times": {"this_property": ["r²SCAN single point with electric field gradients (88 atoms, 32 k-points, spin-polarised): 3.6 min on 16 vCPUs (AMD EPYC).", "r²SCAN single point (88 atoms, 32 k-points, spin-polarised): 11 min on 16 vCPUs (Intel Xeon).", "Together these used 3.9 vCPU-hours."]}}